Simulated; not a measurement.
{"formula": "BaTi6O11", "space_group": "Cmc2_1", "property": "electric field gradients and quadrupole couplings", "method": {"name": "r²SCAN+U (U = 1.4 eV on Ti)", "program": "dft", "known_error": "In our tests on 74 crystals, none a known magnet or with a U, 83 quadrupole couplings lay typically 10% from the measured ones, but small ones can be far off, and in four salts with nearly degenerate d orbitals Fe's Mössbauer splittings were mostly 1.6 to 3 times too large."}, "notes": ["The gradients are for atoms at rest. Vzz is the tensor's principal value of largest size. A coupling is the size of eQVzz/h, for the isotope's tabulated quadrupole moment Q (Stone, IAEA, INDC(NDS)-0833, 2021). A site's number counts its element's sites in the structure's order.", "The gradients are those of the magnetic state, whose order, uneven filling of the orbitals or slight distortion can give a site a gradient or an asymmetry that the structure's symmetry forbids. Where it makes a site's atoms differ, the largest is given. An NQR line leaves out the hyperfine field of that order, which would split it.", "The remaining notes are on the crystal's structure and ground state.", "r²SCAN+U can choose the wrong magnetic order, or give one to a crystal that really has none.", "A U can give moments to a compound with one d electron that really has none, as it does the metal SrVO₃, and VO₂, whose ions really pair."], "caution": "Some of these results are doubtful; see the notes after them.", "structure": {"cell": {"a": 11.847, "b": 10.112, "c": 14.194}, "sites": [["Ba", "4a", 0, 0.0724, -0.0043], ["Ba", "4a", 0, 0.4052, 0.1708], ["Ti", "4a", 0, 0.2672, 0.5764], ["Ti", "4a", 0, 0.4097, 0.9107], ["Ti", "8b", 0.1279, 0.1762, 0.7572], ["Ti", "8b", 0.1243, 0.3166, 0.3943], ["Ti", "8b", 0.233, 0.0645, 0.2285], ["Ti", "8b", 0.2423, 0.2525, 0.0749], ["Ti", "8b", 0.2446, 0.4313, 0.9264], ["O", "4a", 0, 0.1298, 0.6745], ["O", "4a", 0, 0.2488, 0.8381], ["O", "4a", 0, 0.2592, 0.3253], ["O", "4a", 0, 0.4109, 0.4817], ["O", "8b", 0.1304, 0.1683, 0.498], ["O", "8b", 0.1241, 0.3371, 1.0016], ["O", "8b", 0.1297, 0.4981, 0.3318], ["O", "8b", 0.1364, 0.1514, 0.1491], ["O", "8b", 0.1373, 0.3407, 0.6605], ["O", "8b", 0.1446, 0.0133, 0.8294], ["O", "8b", 0.2512, 0.1047, 0.6681], ["O", "8b", 0.2432, 0.3984, 0.4844], ["O", "8b", 0.2514, 0.2178, 0.3253]], "relaxed_in": "r²SCAN+U (U = 1.4 eV on Ti)", "starting_structure": "a calculated one from the Materials Project"}, "values": {"sites": {"Ba1": {"Vzz_1e21_V_per_m2": -3.26, "asymmetry": 0.36, "isotope": "137Ba", "quadrupole_coupling_size_MHz": 18.6, "highest_NQR_line_MHz": 9.5}, "Ba2": {"Vzz_1e21_V_per_m2": -5.23, "asymmetry": 0.78, "isotope": "137Ba", "quadrupole_coupling_size_MHz": 29.8, "highest_NQR_line_MHz": 16.3}, "Ti1": {"Vzz_1e21_V_per_m2": -1.13, "asymmetry": 0.28, "Vzz_axis": "at 37° to its shortest bond (to O)", "isotope": "49Ti", "quadrupole_coupling_size_MHz": 6.76, "highest_NQR_line_MHz": 1.44}, "Ti2": {"Vzz_1e21_V_per_m2": 3.42, "asymmetry": 0.22, "Vzz_axis": "towards a neighbouring O", "isotope": "49Ti", "quadrupole_coupling_size_MHz": 20.4, "highest_NQR_line_MHz": 4.35}, "Ti3": {"Vzz_1e21_V_per_m2": 3.68, "asymmetry": 0.46, "Vzz_axis": "towards a neighbouring O", "isotope": "49Ti", "quadrupole_coupling_size_MHz": 22.0, "highest_NQR_line_MHz": 4.61}, "Ti4": {"Vzz_1e21_V_per_m2": 1.89, "asymmetry": 0.96, "Vzz_axis": "at 39° to its shortest bond (to O)", "isotope": "49Ti", "quadrupole_coupling_size_MHz": 11.3, "highest_NQR_line_MHz": 2.18}, "Ti5": {"Vzz_1e21_V_per_m2": 3.49, "asymmetry": 0.61, "Vzz_axis": "at 36° to its shortest bond (to O)", "isotope": "49Ti", "quadrupole_coupling_size_MHz": 20.9, "highest_NQR_line_MHz": 4.3}, "Ti6": {"Vzz_1e21_V_per_m2": -2.6, "asymmetry": 0.94, "Vzz_axis": "towards a neighbouring O", "isotope": "49Ti", "quadrupole_coupling_size_MHz": 15.5, "highest_NQR_line_MHz": 3.01}, "Ti7": {"Vzz_1e21_V_per_m2": 3.45, "asymmetry": 0.37, "Vzz_axis": "towards a neighbouring O", "isotope": "49Ti", "quadrupole_coupling_size_MHz": 20.6, "highest_NQR_line_MHz": 4.35}, "O1": {"Vzz_1e21_V_per_m2": -1.21, "asymmetry": 0.07, "isotope": "17O", "quadrupole_coupling_size_MHz": 0.75, "highest_NQR_line_MHz": 0.225}, "O2": {"Vzz_1e21_V_per_m2": -1.55, "asymmetry": 0.35, "isotope": "17O", "quadrupole_coupling_size_MHz": 0.962, "highest_NQR_line_MHz": 0.282}, "O3": {"Vzz_1e21_V_per_m2": 1.03, "asymmetry": 0.63, "isotope": "17O", "quadrupole_coupling_size_MHz": 0.639, "highest_NQR_line_MHz": 0.18}, "O4": {"Vzz_1e21_V_per_m2": 0.87, "asymmetry": 0.24, "isotope": "17O", "quadrupole_coupling_size_MHz": 0.539, "highest_NQR_line_MHz": 0.16}, "O5": {"Vzz_1e21_V_per_m2": 1.65, "asymmetry": 0.88, "isotope": "17O", "quadrupole_coupling_size_MHz": 1.02, "highest_NQR_line_MHz": 0.275}, "O6": {"Vzz_1e21_V_per_m2": -1.9, "asymmetry": 0.42, "isotope": "17O", "quadrupole_coupling_size_MHz": 1.18, "highest_NQR_line_MHz": 0.342}, "O7": {"Vzz_1e21_V_per_m2": -0.96, "asymmetry": 0.83, "isotope": "17O", "quadrupole_coupling_size_MHz": 0.595, "highest_NQR_line_MHz": 0.162}, "O8": {"Vzz_1e21_V_per_m2": -0.63, "asymmetry": 0.04, "isotope": "17O", "quadrupole_coupling_size_MHz": 0.389, "highest_NQR_line_MHz": 0.117}, "O9": {"Vzz_1e21_V_per_m2": 2.0, "asymmetry": 0.36, "isotope": "17O", "quadrupole_coupling_size_MHz": 1.24, "highest_NQR_line_MHz": 0.363}, "O10": {"Vzz_1e21_V_per_m2": -2.2, "asymmetry": 0.51, "isotope": "17O", "quadrupole_coupling_size_MHz": 1.36, "highest_NQR_line_MHz": 0.39}, "O11": {"Vzz_1e21_V_per_m2": -2.63, "asymmetry": 0.12, "isotope": "17O", "quadrupole_coupling_size_MHz": 1.63, "highest_NQR_line_MHz": 0.488}, "O12": {"Vzz_1e21_V_per_m2": -2.86, "asymmetry": 0.42, "isotope": "17O", "quadrupole_coupling_size_MHz": 1.77, "highest_NQR_line_MHz": 0.515}, "O13": {"Vzz_1e21_V_per_m2": -2.45, "asymmetry": 0.2, "isotope": "17O", "quadrupole_coupling_size_MHz": 1.52, "highest_NQR_line_MHz": 0.452}}}, "ground_state": {"method": "r²SCAN+U", "program": "dft", "energy_above_hull_meV_per_atom": 24, "magnetic_order": "antiferromagnetic"}, "notes_on_the_results": {"notes": ["Where the asymmetry is near 1, Vzz's sign and axis say little.", "The remaining notes are on the crystal's structure and ground state.", "The electrons with a U may settle in several states, and this is the lowest that a search found in this cell."]}, "run_times": {"this_property": ["r²SCAN+U single point with electric field gradients (72 atoms, 48 k-points, spin-polarised): 8.2 min on 16 vCPUs (Intel Xeon)."]}}